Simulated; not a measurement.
{"material": "amorphous Ge₀.₈B₀.₂O₁.₉ on 4H-SiC", "family": "amorphous insulators on GaN and silicon carbide", "design": {"channel": "4H-SiC", "host": "Ge", "guest": "B", "share": 0.2, "nitrogen": 0}, "what": "one cell of amorphous Ge₀.₈B₀.₂O₁.₉", "formula": "B8Ge32O76", "method": "Quenched from the melt with the learned potential PET-MAD, which also gave the vibrations, and relaxed with its cell in r²SCAN (our DFT code). The gap with vibrations is from one snapshot, so its difference from the gap at rest is noisy. A gap is at Γ. It passes over one filled level for every 20 anions, and up to as many empty ones that are spread over fewer than ten atoms. The optical permittivity is from r²SCAN in VASP.", "check_against_measurements": {"summary": "Barriers for holes were compared with 18 photoemission values from three groups, mostly of simple oxides on GaN. A change of insulator within one group's values was 0.63 eV off, against 1.03 eV for predicting no change, but among the metal oxides alone it was hardly better than predicting no change. Barriers for electrons failed the same check (1.6 eV off, no better than no change), and oxynitrides, the interface's own dipole and the other properties are unchecked.", "properties": {"barrier for holes": {"bar": "missed, with an error in a change of 0.63 eV, where 0.5 was allowed and predicting no change gives 1.03", "least_change_taken_as_resolved": "0.65 eV"}}, "failed": {"barrier for electrons": "an error in a change of 1.63 eV, against a bar of 0.50 and 1.60 for predicting no change"}}, "known_limit": "Against 12 measured cases on GaN and SiC, ten of this method's conduction edges were within about 0.8 eV, as often high as low. MgO's was about 3 eV too low, and that of an oxide of Al and Ti 1.5 eV too high. So a change in the barrier for electrons between insulators was no better than predicting none.", "caveats": ["By our own rule, a cell is partly crystallised if its cations' strongest Bragg peak is over half a perfect crystal's. Glassy ones have 0.15 to 0.4 of it, and some lie between.", "The hybrid's gaps of these glasses can miss those of real films by about 2 eV either way. Silica's is 9.9 eV against a measured 8.9 (Afanas'ev and Stesmans, 2000), and MgO's barriers on GaN are 2.3 eV for holes and 0.1 for electrons, against a measured 1.2 and 2.8 (Supardan and colleagues, 2019)."], "quench_ps": 14.4, "partly_crystallised": false, "density_g_cm3": 3.283, "optical_permittivity_zz": 2.43, "gap_ev": {"r2scan": 3.628, "hse06": 4.857, "dielectric_dependent_pbe0": 7.363, "dielectric_dependent_pbe0_with_vibrations": 6.976}, "cations": {"B": {"anions_around": 3.0, "median_bond_angstrom": 1.369}, "Ge": {"anions_around": 4.094, "median_bond_angstrom": 1.75}}, "largest_force_left_ev_angstrom": 0.033, "structure_from_learned_potential": {"lattice_angstrom": [[12.185, 0.0, 0.0], [0.0, 12.185, 0.0], [0.0, 0.0, 12.185]], "sites_fractional": [["O", 0.4374, 0.235, 0.1891], ["O", 0.9813, 0.9283, 0.7152], ["O", 0.7399, 0.7164, 0.5978], ["O", 0.5135, 0.0307, 0.4513], ["Ge", 0.7102, 0.8797, 0.0535], ["Ge", 0.2917, 0.6972, 0.4165], ["B", 0.8954, 0.2854, 0.611], ["Ge", 0.2054, 0.3228, 0.0566], ["O", 0.6175, 0.159, 0.6207], ["O", 0.9951, 0.3234, 0.6525], ["O", 0.0757, 0.5346, 0.054], ["Ge", 0.7214, 0.0332, 0.8572], ["O", 0.162, 0.9367, 0.2585], ["O", 0.5809, 0.3309, 0.7867], ["B", 0.8845, 0.9386, 0.7662], ["Ge", 0.5921, 0.9601, 0.3556], ["B", 0.4974, 0.6319, 0.4543], ["O", 0.3627, 0.7445, 0.7031], ["O", 0.9766, 0.6965, 0.786], ["Ge", 0.7025, 0.7342, 0.4604], ["O", 0.381, 0.9127, 0.865], ["Ge", 0.5375, 0.3343, 0.1628], ["O", 0.8836, 0.2448, 0.5082], ["Ge", 0.7608, 0.5976, 0.6778], ["O", 0.4126, 0.6302, 0.3805], ["O", 0.4515, 0.5307, 0.7682], ["Ge", 0.1093, 0.3421, 0.5671], ["O", 0.3101, 0.9639, 0.6514], ["O", 0.5165, 0.3677, 0.0221], ["O", 0.8072, 0.2949, 0.683], ["O", 0.1657, 0.8257, 0.7826], ["O", 0.9517, 0.7354, 0.9875], ["O", 0.1211, 0.573, 0.6757], ["Ge", 0.2628, 0.9308, 0.5206], ["O", 0.2143, 0.6396, 0.5227], ["O", 0.8716, 0.4373, 0.0381], ["O", 0.383, 0.0287, 0.1074], ["O", 0.0469, 0.7762, 0.1479], ["O", 0.1057, 0.4753, 0.5067], ["Ge", 0.0473, 0.801, 0.7055], ["Ge", 0.677, 0.2477, 0.7148], ["Ge", 0.5185, 0.8735, 0.8804], ["O", 0.6092, 0.9561, 0.811], ["Ge", 0.5913, 0.5598, 0.1298], ["O", 0.7278, 0.3305, 0.9646], ["O", 0.539, 0.737, 0.8457], ["O", 0.2856, 0.3599, 0.3966], ["O", 0.4867, 0.6137, 0.0496], ["Ge", 0.3439, 0.3275, 0.5241], ["O", 0.2426, 0.6106, 0.1078], ["Ge", 0.3007, 0.8634, 0.753], ["Ge", 0.9931, 0.5555, 0.7392], ["Ge", 0.4469, 0.9071, 0.1364], ["O", 0.7566, 0.8621, 0.1867], ["O", 0.2853, 0.2133, 0.0099], ["O", 0.0262, 0.7963, 0.3903], ["O", 0.6631, 0.8702, 0.4411], ["O", 0.664, 0.2702, 0.1842], ["Ge", 0.1468, 0.0572, 0.3359], ["B", 0.1881, 0.5305, 0.0513], ["O", 0.8297, 0.858, 0.8216], ["Ge", 0.0017, 0.4305, 0.9854], ["O", 0.131, 0.8727, 0.5449], ["Ge", 0.7756, 0.7208, 0.2267], ["O", 0.731, 0.7599, 0.9821], ["O", 0.2174, 0.3685, 0.1916], ["O", 0.5188, 0.1611, 0.9711], ["O", 0.5093, 0.8871, 0.2621], ["Ge", 0.9616, 0.2183, 0.3844], ["O", 0.5382, 0.4637, 0.2241], ["O", 0.3234, 0.6758, 0.9117], ["O", 0.2438, 0.4496, 0.9946], ["Ge", 0.5137, 0.5087, 0.6406], ["Ge", 0.1754, 0.3007, 0.3145], ["O", 0.8408, 0.2057, 0.3019], ["O", 0.2421, 0.0463, 0.4448], ["B", 0.1459, 0.5617, 0.5649], ["O", 0.2034, 0.1661, 0.2645], ["O", 0.6153, 0.2412, 0.4061], ["O", 0.6018, 0.6419, 0.417], ["O", 0.7509, 0.0042, 0.9958], ["Ge", 0.3568, 0.671, 0.0519], ["B", 0.7626, 0.4223, 0.0176], ["Ge", 0.702, 0.1927, 0.2995], ["B", 0.0522, 0.8055, 0.4974], ["Ge", 0.1094, 0.8049, 0.2719], ["Ge", 0.4077, 0.1643, 0.0657], ["O", 0.6963, 0.507, 0.0511], ["O", 0.2138, 0.7107, 0.2986], ["O", 0.4773, 0.6253, 0.5646], ["O", 0.5561, 0.8895, 0.0295], ["Ge", 0.5386, 0.1635, 0.5], ["O", 0.6574, 0.5014, 0.6504], ["O", 0.886, 0.5338, 0.6457], ["Ge", 0.4193, 0.6631, 0.807], ["O", 0.0695, 0.3053, 0.0075], ["O", 0.685, 0.1705, 0.8417], ["O", 0.6446, 0.6728, 0.1982], ["O", 0.774, 0.6253, 0.8193], ["O", 0.0089, 0.079, 0.3686], ["B", 0.9617, 0.7221, 0.0987], ["O", 0.9986, 0.7478, 0.5777], ["O", 0.1083, 0.2425, 0.4657], ["O", 0.3562, 0.8026, 0.1099], ["O", 0.9953, 0.4642, 0.8455], ["Ge", 0.5936, 0.2845, 0.9279], ["O", 0.4034, 0.1982, 0.525], ["O", 0.6665, 0.0533, 0.2765], ["Ge", 0.8446, 0.731, 0.8899], ["O", 0.8074, 0.7109, 0.3656], ["O", 0.3396, 0.8268, 0.4594], ["O", 0.8855, 0.664, 0.1583], ["O", 0.0292, 0.3177, 0.2995], ["O", 0.8327, 0.0382, 0.7667], ["O", 0.2415, 0.3384, 0.6264], ["O", 0.4632, 0.4008, 0.5632]]}, "structure_after_r2scan": {"lattice_angstrom": [[12.078, -0.156, -0.363], [-0.156, 12.625, 0.077], [-0.363, 0.077, 12.043]], "sites_fractional": [["O", 0.4402, 0.2289, 0.1825], ["O", 0.967, 0.9173, 0.7118], ["O", 0.7253, 0.7215, 0.6044], ["O", 0.5209, 0.035, 0.4512], ["Ge", 0.7128, 0.8738, 0.0595], ["Ge", 0.2703, 0.7004, 0.4095], ["B", 0.9024, 0.2921, 0.6229], ["Ge", 0.2137, 0.3217, 0.0412], ["O", 0.6353, 0.1539, 0.6258], ["O", 0.0015, 0.3433, 0.6604], ["O", 0.0937, 0.5264, 0.0577], ["Ge", 0.7257, 0.0322, 0.8667], ["O", 0.1434, 0.9445, 0.2522], ["O", 0.5898, 0.3194, 0.786], ["B", 0.8803, 0.9289, 0.7744], ["Ge", 0.603, 0.9731, 0.3581], ["B", 0.4803, 0.6548, 0.4526], ["O", 0.3519, 0.7395, 0.6947], ["O", 0.9716, 0.6945, 0.7802], ["Ge", 0.6923, 0.7562, 0.4658], ["O", 0.3797, 0.9041, 0.8604], ["Ge", 0.5374, 0.3314, 0.1593], ["O", 0.8865, 0.2439, 0.5235], ["Ge", 0.7527, 0.6006, 0.6741], ["O", 0.3872, 0.63, 0.385], ["O", 0.4517, 0.5365, 0.7634], ["Ge", 0.1166, 0.3417, 0.5773], ["O", 0.3095, 0.9548, 0.6453], ["O", 0.5186, 0.3613, 0.0147], ["O", 0.8182, 0.2987, 0.6972], ["O", 0.1601, 0.8239, 0.7739], ["O", 0.938, 0.69, 0.9909], ["O", 0.1139, 0.5729, 0.6707], ["Ge", 0.2572, 0.9286, 0.5106], ["O", 0.1887, 0.6475, 0.5125], ["O", 0.882, 0.4381, 0.046], ["O", 0.3855, 0.0246, 0.0908], ["O", 0.0288, 0.7887, 0.1326], ["O", 0.1223, 0.4671, 0.5076], ["Ge", 0.0337, 0.7975, 0.701], ["Ge", 0.6905, 0.2424, 0.7243], ["Ge", 0.5193, 0.8725, 0.8753], ["O", 0.6086, 0.9601, 0.8137], ["Ge", 0.5979, 0.5508, 0.125], ["O", 0.7344, 0.3289, 0.9745], ["O", 0.5402, 0.7432, 0.8363], ["O", 0.2881, 0.3394, 0.3979], ["O", 0.4996, 0.6148, 0.0384], ["Ge", 0.3483, 0.3171, 0.5309], ["O", 0.2666, 0.6011, 0.1098], ["Ge", 0.2958, 0.8549, 0.7447], ["Ge", 0.9893, 0.56, 0.7355], ["Ge", 0.4509, 0.9089, 0.1299], ["O", 0.7532, 0.8516, 0.1979], ["O", 0.287, 0.2132, 0.9977], ["O", 0.0056, 0.8008, 0.3754], ["O", 0.6885, 0.893, 0.4439], ["O", 0.6667, 0.2769, 0.1901], ["Ge", 0.1399, 0.0593, 0.3329], ["B", 0.2065, 0.5236, 0.0525], ["O", 0.8317, 0.8516, 0.8371], ["Ge", 0.0064, 0.4343, 0.9848], ["O", 0.1193, 0.8835, 0.5248], ["Ge", 0.7753, 0.7159, 0.2412], ["O", 0.7283, 0.7567, 0.9911], ["O", 0.2264, 0.3589, 0.1808], ["O", 0.5237, 0.1603, 0.9698], ["O", 0.5177, 0.9011, 0.2599], ["Ge", 0.9716, 0.2188, 0.4041], ["O", 0.5347, 0.4583, 0.2145], ["O", 0.3281, 0.675, 0.9058], ["O", 0.2577, 0.4481, 0.9917], ["Ge", 0.509, 0.5116, 0.6359], ["Ge", 0.1829, 0.2937, 0.3], ["O", 0.8476, 0.2221, 0.3139], ["O", 0.2493, 0.0445, 0.4359], ["B", 0.1403, 0.5606, 0.5608], ["O", 0.1967, 0.162, 0.256], ["O", 0.6183, 0.2414, 0.4099], ["O", 0.5649, 0.709, 0.4078], ["O", 0.7578, 0.9954, 0.0065], ["Ge", 0.3705, 0.6704, 0.0477], ["B", 0.7705, 0.4206, 0.0244], ["Ge", 0.7082, 0.2008, 0.3075], ["B", 0.0387, 0.8129, 0.4844], ["Ge", 0.0913, 0.816, 0.2628], ["Ge", 0.4102, 0.1595, 0.057], ["O", 0.7045, 0.5021, 0.0531], ["O", 0.1925, 0.7209, 0.2859], ["O", 0.4856, 0.6297, 0.5633], ["O", 0.5588, 0.8876, 0.0277], ["Ge", 0.5476, 0.1621, 0.5046], ["O", 0.6529, 0.5009, 0.6474], ["O", 0.8754, 0.5416, 0.6402], ["Ge", 0.4196, 0.6639, 0.8], ["O", 0.0731, 0.3112, 0.992], ["O", 0.701, 0.167, 0.8535], ["O", 0.6498, 0.6523, 0.2092], ["O", 0.7609, 0.6248, 0.8178], ["O", 0.007, 0.0841, 0.3722], ["B", 0.951, 0.7126, 0.1018], ["O", 0.99, 0.7549, 0.566], ["O", 0.1019, 0.2296, 0.4973], ["O", 0.3684, 0.7971, 0.1071], ["O", 0.9866, 0.4751, 0.8466], ["Ge", 0.5993, 0.281, 0.9306], ["O", 0.4169, 0.1976, 0.5401], ["O", 0.6764, 0.0652, 0.2807], ["Ge", 0.8311, 0.7236, 0.8952], ["O", 0.7945, 0.708, 0.3848], ["O", 0.3261, 0.8243, 0.4539], ["O", 0.887, 0.6643, 0.1795], ["O", 0.0417, 0.3139, 0.314], ["O", 0.8344, 0.0266, 0.7788], ["O", 0.2541, 0.3324, 0.6353], ["O", 0.4598, 0.407, 0.5564]]}, "run_times": ["r²SCAN and HSE06 on the channel's crystal in our DFT code (8 atoms): 8 s on 16 vCPUs (Intel Xeon).", "melt, quench and vibrations of the glass with PET-MAD, 6 runs (116 atoms): 2,607 to 2,742 s each on 4 vCPUs (AMD EPYC).", "r²SCAN relaxation of the glass in our DFT code, 6 runs (116 atoms): 144 to 982 s each on 16 vCPUs (AMD EPYC, Intel Xeon).", "levels of the glass in our DFT code, once with HSE06 and twice with dielectric-dependent PBE0, 6 runs (116 atoms): 396 to 903 s each on 16 vCPUs (AMD EPYC, Intel Xeon).", "melt and quench of the insulator on the channel with PET-MAD, 10 runs (296 atoms): 1,348 to 2,479 s each on 16 vCPUs (AMD EPYC).", "r²SCAN relaxation of the stack in our DFT code, 10 runs (392 atoms): 309 to 595 s each on 16 vCPUs (AMD EPYC, Intel Xeon)."]}